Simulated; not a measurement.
{"formula": "TiV2O6", "space_group": "C2/m", "property": "lattice thermal conductivity", "of": {"temperature_K": 300}, "method": {"name": "harmonic phonons by finite displacements in r²SCAN+U", "program": "Our DFT code for the forces and phonopy 4.13 for the interpolation, with our own scripts for the force constants and sums", "known_error": "In our tests of r²SCAN, 11 of 136 crystals with a measured structure had an imaginary mode, and in 7 crystals whose lowest mode was at 20i to 73i cm⁻¹, VASP's lay within 9 cm⁻¹ of it."}, "notes": ["Wavevectors q are in the reciprocal axes of the conventional cell.", "The remaining notes are on the crystal's structure and ground state.", "r²SCAN+U can choose the wrong magnetic order, or give one to a crystal that really has none.", "A U can give moments to a compound with one d electron that really has none, as it does the metal SrVO₃, and VO₂, whose ions really pair."], "caution": "Some of these results are doubtful; see the notes after them.", "values": {"conductivity_W_per_m_K": null}, "structure": {"cell": {"a": 10.1, "b": 3.178, "c": 7.053, "beta": 93.46}, "sites": [["Ti", "2a", 0, 0, 0], ["V", "4i", 0.2683, 0, 0.682], ["O", "4i", 0.1384, 0, 0.819], ["O", "4i", 0.1728, 0, 0.4217], ["O", "4i", 0.4142, 0, 0.8699]], "relaxed_in": "r²SCAN+U (U = 1.4 eV on Ti and 1 eV on V)", "starting_structure": "a calculated one from the Alexandria database"}, "ground_state": {"method": "r²SCAN+U", "program": "our DFT code", "energy_above_hull_meV_per_atom": 91, "magnetic_order": "antiferromagnetic", "kind_of_order_is_decided_in_this_method": false}, "notes_on_the_results": {"notes": ["No conductivity was calculated, since the Boltzmann equation needs every phonon to be real.", "There are imaginary modes at 10 of the 14 wavevectors that were calculated. The lowest calculated mode is 156i cm⁻¹ at q = (1, 0, 1/2). It has 74% of its kinetic energy on Ti and 23% on O, and moves the atoms mostly along b. Ti moves furthest. So the crystal would distort at 0 K, unless zero-point motion prevents it. Heat can make such a structure stable, which harmonic phonons can't show.", "The remaining notes are on the crystal's structure and ground state.", "The magnetic order is undecided, since the lowest states are too close to rank with confidence.", "The gap depends on the order: in r²SCAN+U and on the same k-points, another state, with a net moment of 2.0 μB per formula unit, has a gap that is 0.22 eV narrower."]}, "run_times": {"this_property": ["Our DFT code, r²SCAN+U single point, 169 runs (spin-polarised): from 22 s (18 atoms, 240 k-points) to 6.5 min (72 atoms, 60 k-points) on 16 vCPUs, summing to 8.9 h.", "Our DFT code, PBEsol+U single point, 4 runs (18 atoms, spin-polarised): from 8 s (24 k-points, light settings) to 14 s (48 k-points) on 4 vCPUs (AMD EPYC), summing to 42 s.", "Our DFT code, PBEsol+U single point (18 atoms, 192 k-points, spin-polarised): 17 s on 16 vCPUs (AMD EPYC).", "Our DFT code, PBEsol+U search for the lowest filling of the orbitals, 2 runs (18 atoms, 15 k-points, spin-polarised, light settings): 4 to 9 s each on 4 vCPUs (AMD EPYC).", "Our DFT code, PBEsol+U relaxation (18 atoms, 80 k-points, spin-polarised, 7 steps): 20 s on 16 vCPUs (AMD EPYC).", "Our DFT code, PBEsol+U single point with band energies, 3 runs (18 atoms, 192 k-points, spin-polarised): from 16 s (bands at 15 k-points) to 27 s (bands at 178 k-points) on 16 vCPUs (AMD EPYC), summing to 60 s.", "Our DFT code, PBEsol+U DFPT permittivity and Born charges with their ground state (18 atoms, 120 k-points, further k-points of its own for the field's response, spin-polarised): 78 s on 16 vCPUs (AMD EPYC).", "phonopy, phonon spectrum and thermal properties from given force constants (9 atoms): 5 s on 4 vCPUs (AMD EPYC).", "phonopy, phonon density of states from given force constants (9 atoms): 4 s on 4 vCPUs (AMD EPYC).", "Together these used 143 vCPU-hours."]}}